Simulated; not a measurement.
{"formula": "Ga2Ge2O7", "space_group": "P2_1/c", "property": "surface energy and band edges", "of": {"face": "(0 1 0)", "termination": "O, with O at 0.09 Å and Ga at 0.32 Å beneath it as cut"}, "method": {"name": "r²SCAN on a slab, with HSE06 for the band edges that are marked so", "program": "dft", "known_error": "In our tests on ten faces, ionisation energies were on average 0.4 eV off in HSE06 and 0.8 in r²SCAN, and up to 1.1 and 1.7 too low (MgO), and seven faces' affinities 0.3 and 0.4 eV off on average, and up to 0.9 and 1.2; the surface energy is untested."}, "notes": ["The band edges are the crystal's own, and leave out the face's states in the gap.", "The cut breaks 14.8 Ga–O (1.92 Å) bonds per nm², for the two new faces together.", "The slab is bare and stoichiometric. A learned potential (PET-OMat) chose its cut and starting positions, from which r²SCAN relaxed it, with its middle held. A reconstruction may have been missed.", "The remaining notes are on the crystal's structure and ground state.", "The gap in r²SCAN is typically 20 to 30% too narrow, by our tests."], "caution": "Some of these results are doubtful; see the notes after them.", "structure": {"cell": {"a": 4.984, "b": 9.688, "c": 5.583, "beta": 103.08}, "sites": [["Ga", "4e", 0.3407, 0.1859, 0.6564], ["Ge", "4e", 0.1577, 0.6033, 0.323], ["O", "2a", 0, 0, 0], ["O", "4e", 0.1005, 0.2186, 0.3253], ["O", "4e", 0.3073, 0.5012, 0.1384], ["O", "4e", 0.42, 0.7096, 0.5006]], "relaxed_in": "r²SCAN", "starting_structure": "a calculated one from the Alexandria database", "slab": {"atoms": 132, "thickness_A": 29.1, "surface_cell": {"a": 4.98, "b": 11.15, "gamma": 77.3}}}, "values": {"surface_energy_J_per_m2": 1.07, "ionisation_energy_eV": 8.28, "electron_affinity_eV": 4.92, "ionisation_energy_hse06_eV": 9.09, "electron_affinity_hse06_eV": 4.54, "gap_at_face_eV": 2.87, "filled_surface_states_above_valence_top_eV": 0.11, "empty_surface_states_below_conduction_bottom_eV": 0.38, "tensile_surface_stress_averaged_over_directions_N_per_m": 5.3, "outer_atoms_move_out_from_slab_middle_A": {"O": -0.06}}, "ground_state": {"method": "r²SCAN", "program": "dft", "energy_above_hull_meV_per_atom": 56, "magnetic_order": "none"}, "notes_on_the_results": {"notes": ["Relaxing moves Ga atoms by up to 1.1 Å, so the values are of a face that has rearranged, and may no longer end as it was cut.", "The remaining notes are on the crystal's structure and ground state.", "Another structure of this formula, one built by analogy in space group C2/c, lies 20 meV per atom below the crystal."]}, "run_times": {"this_property": ["The learned potential PET-OMat, first guess at the structure, which DFT may not use (22 atoms): 12 s on 4 vCPUs (AMD EPYC).", "The learned potential PET-OMat, screening and relaxations of candidate slabs, 4 runs: from 2.6 min (at most 128 atoms, 1 face) to 12 min (at most 128 atoms, 13 faces) on 16 vCPUs, summing to 23 min.", "r²SCAN relaxation in a fixed cell (66 atoms, 6 k-points, cell with vacuum, 8 steps): 83 s on 4 vCPUs (AMD EPYC).", "r²SCAN single point, 2 runs: 17 s (22 atoms, 60 k-points) and 2.5 min (66 atoms, 12 k-points, cell with vacuum) on 4 vCPUs (Intel Xeon).", "r²SCAN relaxation in a fixed cell, 5 runs (cell with vacuum): from 36 s (88 atoms, 4 k-points, 6 steps) to 1.9 min (132 atoms, 8 k-points, 7 steps) on 16 vCPUs (AMD EPYC), summing to 5.1 min.", "r²SCAN single point, 10 runs: from 6 s (44 atoms, 45 k-points) to 79 s (132 atoms, 9 k-points, cell with vacuum) on 16 vCPUs (AMD EPYC), summing to 5.1 min.", "r²SCAN single point with band energies, 3 runs (cell with vacuum): from 76 s (110 atoms, 12 k-points, bands at 18 k-points) to 3.2 min (132 atoms, 10 k-points, bands at 22 k-points) on 16 vCPUs (AMD EPYC), summing to 6.3 min.", "r²SCAN single point with band energies, 2 runs (22 atoms, bands at 1 k-point): 8 s (24 k-points) and 12 s (32 k-points) on 4 vCPUs (AMD EPYC).", "HSE06 single point with band energies (22 atoms, 24 k-points, bands at 2 k-points): 27 s on 16 vCPUs (AMD EPYC).", "HSE06 single point, 3 runs (cell with vacuum): from 2.0 min (66 atoms, 6 k-points) to 3.1 min (88 atoms, 4 k-points) on 16 vCPUs (AMD EPYC), summing to 8.1 min.", "Together these used 13 vCPU-hours.", "These runs were for 3 cuts of its faces together."]}}